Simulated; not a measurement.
{"formula": "Cu5InGe", "space_group": "P4/mmm", "property": "orbital make-up of the electronic states", "method": {"name": "r²SCAN, with Löwdin's projections of the states", "program": "our DFT code", "known_error": "In our tests on 61 crystals, our DFT code and VASP agreed within 0.05 eV on a centre and 1 point on a share nine times in ten, but another choice of orbitals often changes a share by 10 to 60% of itself, and typically moves a centre by 0.1 eV, or by 0.3 for an early metal's d and 0.7 for a metal's p."}, "notes": ["Our DFT code projects the states on free atoms' orbitals, made orthogonal by Löwdin's method, and our own script averages over energy, so counts and shares are approximate.", "A shell's centre is the mean energy of the middle 80% of its filled states, over all its element's atoms, and its marks are the means around their 10% and 90% points. Its count includes its share of the bonds, so a formally empty shell has one too.", "Energies are from the Fermi level, and states are counted down to −12 eV, or −17 for In 5s, In 5p, Ge 4s and Ge 4p. A shell may have gaps between its marks, so its centre is a mean and needn't be a level. Weight in a distant band can pull a mark far out, and the centre too.", "Densities of states are of both spins, and are converged to about 5%, except beside narrow peaks and in dips. Those at the Fermi level are averaged over about 0.1 eV, so beside a steep edge they take in its tail.", "The rest of the states lies in shells that aren't named, such as most elements' outer s, or in no orbital, as between the atoms. Most metals' empty p shells aren't projected on, so their neighbours' counts and shares take in part of that weight.", "These states are calculated without spin–orbit coupling, which would split In 5p."], "values": {"filled_shells": {"Cu 3d": {"electrons_per_atom": 9.7, "centre_eV": -3.28, "lower_mark_eV": -4.4, "upper_mark_eV": -2.3}, "In 5s": {"electrons_per_atom": 1.3, "centre_eV": -6.49, "lower_mark_eV": -8.7, "upper_mark_eV": -1.4}, "In 5p": {"electrons_per_atom": 2.9, "centre_eV": -3.49, "lower_mark_eV": -6.9, "upper_mark_eV": -0.5}, "Ge 4s": {"electrons_per_atom": 1.5, "centre_eV": -9.45, "lower_mark_eV": -11.2, "upper_mark_eV": -2.6}, "Ge 4p": {"electrons_per_atom": 3.6, "centre_eV": -3.9, "lower_mark_eV": -6.3, "upper_mark_eV": -0.7}}, "states_at_the_fermi_level_per_eV_per_atom": 0.31, "mean_states_per_eV_per_atom_in_ranges_from_the_fermi_level": {"−1.5 to 0 eV": 0.37, "−0.3 to 0 eV": 0.32, "0 to 0.3 eV": 0.31, "0 to 1.5 eV": 0.24}, "shares_at_the_fermi_level_percent": {"Cu 3d": 26, "In 5p": 24, "Ge 4p": 23, "In 5s": 4, "Ge 4s": 3, "the rest": 19}, "states_at_the_fermi_level_per_eV_per_atom_of_its_element": {"Cu 3d": 0.11, "In 5s": 0.094, "In 5p": 0.53, "Ge 4s": 0.058, "Ge 4p": 0.5}}, "structure": {"cell": {"a": 3.992, "c": 6.255}, "sites": [["Cu", "1a", 0, 0, 0], ["Cu", "4i", 0, 0.5, 0.2833], ["In", "1c", 0.5, 0.5, 0], ["Ge", "1b", 0, 0, 0.5]], "relaxed_in": "r²SCAN", "starting_structure": "a calculated one from the Alexandria database"}, "ground_state": {"method": "r²SCAN", "program": "our DFT code", "energy_above_hull_meV_per_atom": 92, "magnetic_order": "none"}, "notes_on_the_results": {"notes": ["Within 1.5 eV of the Fermi level the density of states, per eV and atom and averaged over about 0.1 eV, is highest (0.42) at the lower end of that range. Within 1.5 eV of the Fermi level it is lowest (0.20) at +1.30 eV."]}, "run_times": {"this_property": ["Our DFT code, r²SCAN single point with density of states (7 atoms, 486 k-points, 3,179-point k-mesh for the density of states): 43 s on 4 vCPUs (Intel Xeon)."]}}